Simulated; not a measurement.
{"film": "amorphous Ga–Zn oxide (Ga:Zn = 1:5)", "defect": "one H in an oxygen vacancy", "method": "Plane-wave PAW DFT in VASP 6.6.1, with the potentials In_d, Ga_d_GW, Zn, O and H, at 450 eV, in a periodic amorphous cell of about 72 metal atoms, made self-consistent at the one k-point (¼, ¼, ¼). Each run begins with a rough one in PBEsol, which in a charged cell gives a BRMIX warning, as it starts from neutral atoms. Every run is a single point at a structure that r²SCAN relaxed in our DFT code, in a cell that a learned potential had quenched. A defect's structure is a minimum from a search about one site. It needn't be the lowest there, nor its charge the stable one. The cell has one defect for about 100 O, and a uniform background cancels any charge. Its O are matched to the perfect film's by the least movement, which also names any vacant site, and a distance from the defect is from the nearest of that site and its H. r²SCAN and LAK are meta-GGAs, and HSE06 is a screened hybrid. A shift is a core electron's binding energy, as XPS sees it, less its element's mean in the perfect cell. An initial-state shift has no hole, and is that of the depth of r²SCAN's 1s level, for the metals too. A shift with the hole comes from the cost in total energy of taking an electron from one atom's O 1s, In 3d, Ga 2p or Zn 2p shell and out of the cell, while the valence electrons relax, without spin, and the atoms and the other core electrons are held. That cost less the 1s level's depth is set against its mean over eight O, or two atoms of that metal, drawn at random from the perfect cell, and the difference is added to the initial-state shift. A defect's cell is aligned with the perfect one on the levels of the half of the atoms that lie furthest from the defect. The atoms described are any hydroxyl's O, the nearest metal to any H on metal and, where electrons are trapped, the nearby metal or pair of metals whose spheres gain most s electrons in r²SCAN. Beside an H, those must also match the metals that hold the electrons in our DFT code. If that leaves no O or no metal, the most changed one is added, which is that within 4 Å whose 1s level the defect moves most, up or down. In, Ga and Zn count as bonded to O within 2.65, 2.35 and 2.5 Å, and to H within 2.45, 2.2 and 2.25, and H to O within 1.3.", "film's_making": "The film is modelled by 7 cubic, periodic and stoichiometric cells of 150 atoms, with no surface and no hydrogen of their own. A learned potential cooled each from a melt, at 30 K/ps from 1,900 to 700 K, at no pressure. Most compositions were cooled more slowly, but those like this one then tend to crystallise. 1 more of this film's cells was dropped for beginning to crystallise. r²SCAN relaxed the cells to zero pressure, though a cube keeps a shear stress of about 1 GPa, and aged them: it put a vacancy (neutral, and +2) or a proton at each O, or a hydride beside each metal atom, relaxed, undid that and relaxed again, and kept any form that was over 0.04 eV lower with no O–O or metal–metal bond. A wider search can still find lower ones. A sputtered or ALD film isn't made so, and its structure may differ.", "known_errors": "An initial-state shift can have the wrong sign beside a defect: in our first 450 or so defects, r²SCAN's hole added 0.4 to 1.0 eV at a hydroxyl, and took 0.3 to 1.0 eV from a metal with trapped electrons, 0.2 ± 0.1 from a hydride's metal and 0.1 ± 0.2 from an O beside a vacancy. Beside a charged defect that was alone, with no free carriers, the shifts would be roughly 0.2 eV higher for each positive charge and lower for each negative one, which can be 100% of them, and that isn't added. The few drawn atoms leave the zero of the shifts with a hole unsure by about 0.04 eV, or 8% of a shift of 0.5 eV. In five defects' cells, a cutoff of 600 eV or four k-points moved r²SCAN's shifts by at most 0.01 eV, or 2% of their mean size. Between gases, such shifts were within about 5% of those of PySCF with all electrons, though each metal had only two or three gases. No larger cell was tried, and no second code has repeated a film.", "lab_check": "Against hydroxyls' measured O 1s shifts in eight crystalline hydroxides and oxyhydroxides, r²SCAN's were 14% (0.16 eV) off on average, mostly too small, which passes our bar of 25%. LAK's and HSE06's were 12% off. In amorphous InGaZnO₄, ZnGa₂O₄ and ZnAl₂O₄, seven separations of O 1s from a metal's line, less the same in that metal's own oxide, were 92% (0.23 eV) off in r²SCAN, which misses that bar, though the sources themselves scatter by 0.1 to 0.3 eV. The shifts of metal–metal bonds in GaSe and InSe had the right sign and were 33% too small, but are too few for a test. No shift at a vacancy or a hydride was checked.", "series": "XPS shifts: single H atoms in oxygen vacancies in amorphous Ga–Zn oxide (Ga:Zn = 1:5)", "cell": {"name": "cell 2, site 142", "atoms_with_no_defect": "Ga12 Zn60 O78", "side_Å": 12.43, "film's_density_g/cm³": 5.27}, "charge": "−1", "hydrogen_is": "H on metal", "metals_about_the_vacant_site_in_the_perfect_film": "Zn4", "atoms_within_4_Å_of_the_defect_or_described_below,_by_their_numbers_in_this_cell,_xyz_in_Å": "the vacant site: -1.22 -1.02 -0.94; H 149: 0.00 0.00 0.00; Zn 29: -1.03 0.18 -1.70; Zn 55: -1.33 -2.34 -1.91; Zn 36: 0.49 -1.62 0.30; Zn 38: 1.36 0.87 0.68; Zn 21: -2.86 -0.72 -0.34; O 78: 2.13 -0.85 0.99; O 143: 0.43 -3.05 -1.14; O 134: -1.17 2.11 -1.39; O 125: -2.70 -1.35 1.55; O 95: -1.33 2.00 1.67; O 114: 0.21 0.20 -3.21; O 138: 1.98 2.10 -0.73; O 87: -2.71 -3.61 -1.43; O 121: -4.39 -1.32 -1.45; Zn 57: 1.84 1.16 -2.53; Zn 60: -2.53 0.56 2.12; O 142: 1.58 1.92 2.26; O 102: -0.04 -3.14 1.42; O 104: -1.31 -2.70 -3.92; Zn 47: 0.44 3.28 -0.94; Zn 70: -2.47 2.42 0.13; O 110: -3.77 0.99 0.53; O 112: -2.75 -0.09 -4.03; O 103: 3.08 -0.21 -1.97; Zn 40: 0.20 -1.49 -4.36; Ga 5: 0.10 2.99 2.23; Zn 19: -1.61 -2.81 2.33; Zn 18: 3.54 -1.39 -0.24; Zn 30: -4.29 0.28 -2.86; Ga 7: -4.24 -3.10 -2.22; Ga 1: 0.38 -4.44 0.20", "about_this_form": ["A wider search in r²SCAN has since found a lower form at this site and charge.", "Its H is bonded as at charge +1, and metals nearby trap the two further electrons. Except in Ga-rich films with no In, such forms nearly always lie over their site's form at +1 in HSE06, even with the Fermi level at the conduction edge."], "atoms": [{"line": "O 1s of atom 78", "is": "the most changed O within 4 Å", "neighbours_(and_how_many_O_each_metal_has)": "Zn at 1.91 Å (3 O), Zn at 1.94 Å (3 O), Zn at 1.95 Å (5 O), Zn at 1.95 Å (4 O)", "from_the_defect_Å": 2.49, "in_the_perfect_film": "Zn at 1.84 Å (3 O), Zn at 1.90 Å (4 O), Zn at 2.06 Å (4 O), Zn at 2.08 Å (5 O)", "moved_from_there_Å": 0.38, "initial-state_shift_in_r²SCAN_eV": -0.32, "of_which_the_change_from_the_perfect_film_eV": -0.72, "shift_with_the_hole_eV": {"r²SCAN": -0.29, "LAK": -0.34, "HSE06": -0.33}}, {"line": "Zn 2p of atom 36", "is": "the nearest metal to an H on metal", "neighbours": "O at 1.94, 1.96 and 2.03 Å; H at 1.72 Å; nearest metal Zn at 2.67 Å", "from_the_defect_Å": 1.72, "in_the_perfect_film": "O at 1.90, 1.95, 1.98 and 2.08 Å; nearest metal Zn at 2.81 Å", "moved_from_there_Å": 0.3, "initial-state_shift_in_r²SCAN_eV": 0.78, "of_which_the_change_from_the_perfect_film_eV": 0.6, "shift_with_the_hole_eV": {"r²SCAN": 0.46, "LAK": 0.46, "HSE06": 0.43}}, {"line": "Zn 2p of atom 29", "is": "a metal with a share of the trapped electrons", "neighbours": "O at 1.95 and 1.96 Å; H at 2.00 Å; nearest metal Zn at 2.46 Å", "from_the_defect_Å": 1.44, "in_the_perfect_film": "O at 1.91, 1.93, 1.95 and 2.05 Å; nearest metal Zn at 2.67 Å", "moved_from_there_Å": 0.57, "s_electrons_gained_in_r²SCAN": 0.1, "initial-state_shift_in_r²SCAN_eV": 1.21, "of_which_the_change_from_the_perfect_film_eV": 1.39, "shift_with_the_hole_eV": {"r²SCAN": 0.26, "LAK": 0.23, "HSE06": 0.18}}, {"line": "Zn 2p of atom 21", "is": "a metal with a share of the trapped electrons", "neighbours": "O at 1.99, 2.00 and 2.12 Å; nearest metal Zn at 2.46 Å", "from_the_defect_Å": 1.77, "in_the_perfect_film": "O at 1.95, 1.95, 1.96 and 2.06 Å; nearest metal Zn at 2.73 Å", "moved_from_there_Å": 0.27, "s_electrons_gained_in_r²SCAN": 0.06, "initial-state_shift_in_r²SCAN_eV": 0.86, "of_which_the_change_from_the_perfect_film_eV": 0.6, "shift_with_the_hole_eV": {"r²SCAN": 0.2, "LAK": 0.2, "HSE06": 0.15}}], "other_atoms_within_4_Å": {"columns": "the atom (and its neighbours), its distance from the defect in Å, its initial-state shift in r²SCAN, and the change in that from the perfect film, in eV", "rows": ["Zn 55 (3 O, was 4 O) 1.63 0.78 0.67", "Zn 38 (3 O and 1 H, was 3 O) 1.75 0.24 -0.41", "O 143 (GaZn3) 2.62 0.44 0.28", "O 134 (Zn4) 2.78 -0.08 -0.05", "O 125 (Zn4) 2.92 0.24 0.07", "O 95 (GaZn2) 2.92 -0.42 -0.22", "O 114 (Zn4) 2.95 0.00 0.17", "O 138 (GaZn3) 2.98 0.45 -0.20", "O 87 (GaZn2) 3.02 -0.12 -0.01", "O 121 (Ga2Zn2) 3.23 0.44 -0.27", "Zn 57 (4 O) 3.34 -0.04 -0.04", "Zn 60 (4 O) 3.35 -0.06 0.03", "O 142 (GaZn2) 3.36 -0.31 -0.15", "O 102 (GaZn2) 3.39 0.01 0.18", "O 104 (GaZn3) 3.42 0.23 -0.24", "Zn 47 (4 O) 3.44 0.34 0.03", "Zn 70 (4 O) 3.46 -0.11 -0.07", "O 110 (Zn4) 3.57 0.03 -0.13", "O 112 (Zn4) 3.57 0.03 0.02", "O 103 (Zn4) 3.66 -0.64 -0.07", "Zn 40 (4 O) 3.73 0.05 -0.05", "Ga 5 (4 O) 3.73 -0.10 -0.09", "Zn 19 (4 O) 3.75 0.01 0.06", "Zn 18 (5 O) 3.81 -0.56 -0.16", "Zn 30 (4 O) 3.85 0.39 0.10", "Ga 7 (4 O) 3.88 0.09 -0.04", "Ga 1 (4 O) 3.94 0.33 0.22"]}, "initial-state_shifts_in_r²SCAN_of_the_cell's_77_O": {"mean_change_from_the_perfect_film_of_the_15_within_4_Å_eV": -0.09, "greatest_eV": {"here": 0.62, "at_the_same_sites_in_the_perfect_film": 0.72}, "number_over_+0.8_eV": {"here": 0, "at_the_same_sites_in_the_perfect_film": 0}}, "rough_addition_to_the_shifts_beside_the_defect_if_it_were_alone,_with_no_background_or_free_carriers,_as_a_point_charge_in_the_film's_calculated_static_permittivity_eV": -0.24, "mean_seconds_for_one_hole_on_16_vCPUs,_with_the_last_two_starting_from_r²SCAN's_orbitals": {"the start in PBEsol": 208, "r²SCAN": 254, "LAK": 303, "HSE06": 2128}, "run_times": ["r²SCAN ground state, with core levels and field gradients, in VASP, 2 runs (150 atoms): 541 to 1,635 s each on 16 vCPUs (AMD EPYC, Intel Xeon).", "single points with a core hole in r²SCAN, then LAK, then HSE06, in VASP, 4 runs (150 atoms): 2,404 to 3,501 s each on 16 vCPUs (AMD EPYC, Intel Xeon).", "LAK ground state, with core levels and field gradients, in VASP (150 atoms): 695 s on 16 vCPUs (AMD EPYC).", "HSE06 ground state, with core levels and field gradients, in VASP (150 atoms): 2,632 s on 16 vCPUs (Intel Xeon)."]}